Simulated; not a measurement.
{"formula": "Ca2Al3Si4", "space_group": "Cmc2_1", "property": "Bader charges", "method": {"name": "r²SCAN, with Bader's analysis of the density", "program": "our DFT code", "known_error": "In our tests on over 100 crystals, our DFT code's and VASP's mean charges of an element differed by 0.01 e in the median, and by about 0.3 e at most, in perchlorates, where our DFT code's match a calculation with all the electrons."}, "notes": ["Sites are numbered by element in the order of the structure's list, and are given only where an element's atoms differ by 0.05 e or more.", "A Bader charge is not an oxidation state: in a salt it's usually smaller, and in an alloy it also counts how the atoms share the space.", "Our own script averages the atoms' charges, and gives any maximum of the density on a bond between two like atoms of a non-metal or metalloid to those atoms.", "Electrons between the atoms, as in an electride, count as an atom's unless the density has a maximum there."], "structure": {"cell": {"a": 5.743, "b": 14.795, "c": 7.904}, "sites": [["Ca", "4a", 0, 0.1386, 0], ["Ca", "4a", 0, 0.352, 0.1853], ["Al", "4a", 0, 0.0701, 0.592], ["Al", "4a", 0, 0.2556, 0.5592], ["Al", "4a", 0, 0.4462, 0.5367], ["Si", "8b", 0.2155, 0.3119, 0.8295], ["Si", "8b", 0.2327, 0.0244, 0.3105]], "relaxed_in": "r²SCAN", "starting_structure": "a measured one from the Crystallography Open Database"}, "values": {"mean_charges_e": {"Ca": 1.32, "Al": 0.86, "Si": -1.3}, "charges_of_unlike_sites_e": {"Al1": 0.69, "Al2": 1.2, "Al3": 0.68, "Si1": -1.19, "Si2": -1.41}, "mean_basin_volumes_Å3": {"Ca": 13.6, "Al": 14.0, "Si": 24.6}}, "ground_state": {"method": "r²SCAN", "program": "our DFT code", "energy_above_hull_meV_per_atom": 194, "magnetic_order": "none"}, "run_times": {"this_property": ["Our DFT code, r²SCAN single point with Bader charges (18 atoms, 300 k-points): 28 s on 16 vCPUs (AMD EPYC)."]}}